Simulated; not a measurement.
{"formula": "Rb5Hf2F13", "space_group": "C2/m", "property": "spin–orbit splittings at the band edges", "method": {"name": "r²SCAN with spin–orbit coupling", "program": "dft", "known_error": "In our tests on 11 semiconductors with no atom heavier than tellurium, r²SCAN's split-off energies were typically 5% under the measured ones (in Carrier and Wei, arXiv:cond-mat/0403409), while its gaps are usually too narrow, and its spin splittings have had only one test against measurement (Sakano et al., arXiv:1205.3005)."}, "notes": ["The bands, and so the gap, were made self-consistent with spin–orbit coupling, with no atom moved.", "The crystal has an inversion, which with time reversal keeps every level twofold, so no band's spins are split.", "Coordinates of k are in the reciprocal axes of the conventional cell.", "The remaining notes are on the crystal's structure and ground state.", "The gap of a halide in r²SCAN is typically 25 to 35% too narrow, by our tests."], "values": {"r²SCAN_gap_without_the_coupling_eV": 7.02, "r²SCAN_gap_with_the_coupling_eV": 7.02, "valence_top_at": "zone-boundary point k = (1, 0, −0.5)", "conduction_bottom_at": "Γ", "valence_spin_splitting_meV": 0, "valence_spin_splitting_coefficient_α_eV_Å": 0, "conduction_spin_splitting_meV": 0, "conduction_spin_splitting_coefficient_α_eV_Å": 0}, "structure": {"cell": {"a": 12.953, "b": 6.39, "c": 9.191, "beta": 97.94}, "sites": [["Rb", "2a", 0, 0, 0], ["Rb", "4i", 0.1531, 0, 0.4283], ["Rb", "4i", 0.2781, 0, 0.84], ["Hf", "4i", 0.4275, 0, 0.2688], ["F", "2d", 0, 0.5, 0.5], ["F", "8j", 0.0464, 0.2934, 0.2572], ["F", "8j", 0.1305, 0.3065, 0.9022], ["F", "8j", 0.1666, 0.2954, 0.6392]], "relaxed_in": "r²SCAN", "starting_structure": "a guess, made by putting other elements into another crystal's structure, and relaxing or resizing it with learned potentials"}, "ground_state": {"method": "r²SCAN", "program": "dft", "energy_above_hull_meV_per_atom": 2, "magnetic_order": "none"}, "notes_on_the_results": {"notes": ["Without the coupling, neither edge is a threefold level that lies clear of the other bands, so no split-off energy is given."]}, "run_times": {"this_property": ["r²SCAN+SOC single point with band energies (20 atoms, 30 k-points, with a search for the band edges over many further k-points): 42 s on 16 vCPUs (Intel Xeon)."]}}